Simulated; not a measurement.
{"formula": "C9H6OS", "space_group": "Pc", "property": "electric field gradients and quadrupole couplings", "method": {"name": "r²SCAN+rVV10", "program": "dft", "known_error": "In our tests on 74 crystals, 83 quadrupole couplings of various elements lay typically 10% from the measured ones, and within 25% four times in five, though small ones can be far off."}, "notes": ["The gradients are for atoms at rest. Vzz is the tensor's principal value of largest size. A coupling is the size of eQVzz/h, for the isotope's tabulated quadrupole moment Q (Stone, IAEA, INDC(NDS)-0833, 2021). A site's number counts its element's sites in the structure's order.", "Our tests had no ²H. Where water or a CH₃, NH₃ or NH₄ group turns, a measured coupling is an average, and can be far smaller.", "The remaining notes are on the crystal's structure and ground state.", "In a crystal of molecules, the gap in r²SCAN+rVV10 was typically 35 to 45% narrower than by G₀W₀ in our tests."], "caution": "Some of these results are doubtful; see the notes after them.", "values": {"sites": {"C1": {"Vzz_1e21_V_per_m2": -3.04, "asymmetry": 0.98}, "C2": {"Vzz_1e21_V_per_m2": 1.94, "asymmetry": 0.79}, "C3": {"Vzz_1e21_V_per_m2": -2.7, "asymmetry": 0.32}, "C4": {"Vzz_1e21_V_per_m2": 2.39, "asymmetry": 0.31}, "C5": {"Vzz_1e21_V_per_m2": 4.24, "asymmetry": 0.23}, "C6": {"Vzz_1e21_V_per_m2": 2.19, "asymmetry": 0.26}, "C7": {"Vzz_1e21_V_per_m2": 3.55, "asymmetry": 0.06}, "C8": {"Vzz_1e21_V_per_m2": 3.23, "asymmetry": 0.24}, "C9": {"Vzz_1e21_V_per_m2": 2.78, "asymmetry": 0.16}, "H1": {"Vzz_1e21_V_per_m2": 2.85, "asymmetry": 0.07, "isotope": "2H", "quadrupole_coupling_size_MHz": 0.197, "highest_NQR_line_MHz": 0.151}, "H2": {"Vzz_1e21_V_per_m2": 2.86, "asymmetry": 0.08, "isotope": "2H", "quadrupole_coupling_size_MHz": 0.198, "highest_NQR_line_MHz": 0.152}, "H3": {"Vzz_1e21_V_per_m2": 2.71, "asymmetry": 0.05, "isotope": "2H", "quadrupole_coupling_size_MHz": 0.187, "highest_NQR_line_MHz": 0.143}, "H4": {"Vzz_1e21_V_per_m2": 2.8, "asymmetry": 0.07, "isotope": "2H", "quadrupole_coupling_size_MHz": 0.194, "highest_NQR_line_MHz": 0.148}, "H5": {"Vzz_1e21_V_per_m2": 2.77, "asymmetry": 0.06, "isotope": "2H", "quadrupole_coupling_size_MHz": 0.192, "highest_NQR_line_MHz": 0.147}, "H6": {"Vzz_1e21_V_per_m2": 2.88, "asymmetry": 0.07, "isotope": "2H", "quadrupole_coupling_size_MHz": 0.199, "highest_NQR_line_MHz": 0.153}, "O": {"Vzz_1e21_V_per_m2": -14.2, "asymmetry": 0.2, "Vzz_axis": "at 87° to its shortest bond (to C)", "isotope": "17O", "quadrupole_coupling_size_MHz": 8.77, "highest_NQR_line_MHz": 2.61}, "S": {"Vzz_1e21_V_per_m2": 16.4, "asymmetry": 0.77, "isotope": "33S", "quadrupole_coupling_size_MHz": 27.6, "highest_NQR_line_MHz": 15.1}}}, "structure": {"cell": {"a": 3.736, "b": 8.411, "c": 11.207, "beta": 94.91}, "sites": [["C", "2a", 0, 0.0178, 0], ["C", "2a", 0.1516, 0.0261, 0.1221], ["C", "2a", 0.2244, 0.301, 0.5269], ["C", "2a", 0.2637, 0.4576, 0.4891], ["C", "2a", 0.3121, 0.0954, 0.6858], ["C", "2a", 0.3527, 0.2544, 0.6436], ["C", "2a", 0.4318, 0.4317, 0.0662], ["C", "2a", 0.5218, 0.3695, 0.7203], ["C", "2a", 0.5596, 0.4757, 0.1823], ["H", "2a", 0.1298, 0.1421, 0.1633], ["H", "2a", 0.1628, 0.4923, 0.3993], ["H", "2a", 0.4199, 0.0729, 0.7774], ["H", "2a", 0.4682, 0.3115, 0.0348], ["H", "2a", 0.6234, 0.3322, 0.8095], ["H", "2a", 0.6904, 0.3881, 0.2423], ["O", "2a", 0.8565, 0.1286, 0.9431], ["S", "2a", 0.0204, 0.1678, 0.4238]], "relaxed_in": "r²SCAN+rVV10", "starting_structure": "a measured one from the Crystallography Open Database"}, "ground_state": {"method": "r²SCAN+rVV10", "program": "dft", "energy_above_hull_meV_per_atom": 196, "magnetic_order": "none"}, "notes_on_the_results": {"notes": ["By Löwdin's projections, O's p orbital along the axis of Vzz holds 1.80 electrons, and the two across it 1.48 each on average. These counts move charge from anions to cations, so they compare only between sites with like neighbours, and to about 0.03 electron. In our tests such counts followed large changes of a gradient, but not always those of about 10%.", "Where the asymmetry is near 1, Vzz's sign and axis say little.", "The remaining notes are on the crystal's structure and ground state.", "Its volume ends 6% smaller than in the measured structure from which it began. The calculation leaves out thermal and zero-point expansion."]}, "run_times": {"this_property": ["r²SCAN+rVV10 single point with electric field gradients (34 atoms, 120 k-points): 14 s on 16 vCPUs (AMD EPYC).", "r²SCAN+rVV10 single point (34 atoms, 120 k-points): 21 s on 16 vCPUs (AMD EPYC).", "Together these used 9.3 vCPU-minutes."]}}